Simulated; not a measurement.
{"formula": "EuB6", "space_group": "Pm-3m", "property": "relaxed structure and ground state", "method": {"name": "r²SCAN", "program": "VASP 6.6.1", "in_general": "The crystal is relaxed with density functional theory in VASP, a plane-wave PAW code, using r²SCAN, a meta-GGA functional, with spin. DFT starts from a learned potential's guess (PET-MAD or PET-OMat) where that lies near the starting structure, and from the starting structure too where the guess goes far. A few collinear magnetic orders are tried wherever a moment survives, and the relaxation keeps the starting symmetry unless such an order lowers it. All this is at 0 K, for perfectly ordered crystals, without zero-point energy, spin–orbit coupling, a Hubbard U or long-range dispersion forces. VASP gives the energies, forces and stresses, and our own optimiser moves the atoms and the cell, with the stress corrected for the finite cutoff.", "caveats": ["r²SCAN puts Eu's filled 4f levels too high, which narrows the gap of a compound of divalent Eu or closes it, and its volume can be 5% too small. It also binds trivalent Eu too weakly, by about 0.6 eV for each Eu atom beyond its usual error, in our test against measurement."]}, "notes": ["r²SCAN puts Eu's filled 4f levels too high, which narrows the gap of a compound of divalent Eu or closes it, and its volume can be 5% too small. It also binds trivalent Eu too weakly, by about 0.6 eV for each Eu atom beyond its usual error, in our test against measurement."], "caution": "Some of these results are doubtful; see the notes after them.", "values": {"volume_Å3_per_atom": 10.21, "density_g_per_cm3": 5.04, "formation_energy_eV_per_atom": -0.555, "cohesive_energy_eV_per_atom": 6.16, "band_gap_eV": 0.0, "magnetic_order": "ferromagnetic", "net_spin_moment_μB_per_formula_unit": 6.86, "largest_atomic_spin_moment_μB": 6.72}, "structure": {"cell": {"a": 4.149}, "sites": [["Eu", "1a", 0, 0, 0], ["B", "6f", 0.2012, 0.5, 0.5]], "relaxed_in": "r²SCAN", "starting_structure": "a measured one from the Crystallography Open Database", "before_relaxation": {"space_group": "Pm-3m", "cell": {"a": 4.19}, "sites": [["Eu", "1a", 0, 0, 0], ["B", "6f", 0.2043, 0.5, 0.5]]}}, "measured": ["Measured at an unlisted temperature: a = 4.190 Å (Tarascon et al., Solid State Communications, 1981; COD 1008905). The relaxed volume is 2.9% smaller. In the measured cell, the relaxed fractional coordinates put every atom within 0.02 Å of its measured place."], "notes_on_the_results": {"notes": ["Relaxed EuB₆: space group Pm-3m, 7 atoms in the primitive cell, 10.21 Å³ per atom, 5.04 g/cm³", "Neighbours: Eu has 24 B at 3.05 Å. B has 5 B (1 at 1.67 and 4 at 1.75 Å) and 4 Eu at 3.05 Å.", "Formation energy: −0.555 eV per atom, from distorted bcc Eu (space group Cmme, antiferromagnetic in r²SCAN) and α-rhombohedral B (space group R-3m).", "Magnetism: undecided, since the lowest states are too close to rank with confidence. One has opposed spins and no net moment, and the results here are for another, which is ferromagnetic, with a net moment of 6.86 μB per formula unit (μ₀M = 1.120 T). The moments within atomic spheres, whose radii are about 0.4 of each atom's shortest bond and so grow with it, are Eu 6.72 μB.", "This is the lowest state found from four collinear starts. On the structure relaxed from parallel spins, rougher runs with fewer k-points give the states these energies in meV per Eu, by the share of Eu–Eu pairs that are opposed: parallel, 0; 2/3 at 4.15 Å, +1.0; 1/3 at 4.15 Å, +2.0; all at 4.15 Å, +7.7. With the full k-points, and relaxed only where that promised a gain, the best other state lies 2.2 meV per Eu higher.", "Band gap (r²SCAN): none, so it is a metal. Its electrons could fill whole bands, but these overlap the next by at least 0.74 eV. The density of states at the Fermi level, averaged over about 0.1 eV, is 0.30 per eV per atom. Its spin polarisation is 86%, in favour of the majority spin."]}, "run_times": {"this_calculation": ["VASP, r²SCAN single point, 8 runs (spin-polarised): from 31 s (7 atoms, 5×5×5 k-mesh, light settings) to 4.7 min (14 atoms, 216 k-points, light settings) on 4 vCPUs (Intel Xeon), summing to 16 min.", "VASP, r²SCAN single point (14 atoms, 432 k-points, spin-polarised): 3.4 min on 16 vCPUs (AMD EPYC).", "The learned potential PET-OMat, finite-difference Hessian to precondition DFT's relaxation (7 atoms): 12 s on 4 vCPUs (AMD EPYC).", "VASP, r²SCAN relaxation (7 atoms, 7×7×7 k-mesh, spin-polarised, 2 steps): 96 s on 4 vCPUs (Intel Xeon).", "VASP, r²SCAN single point with band energies (7 atoms, 864 k-points, bands at 78 k-points, spin-polarised): 3.0 min on 4 vCPUs (Intel Xeon).", "Together these used 2.3 vCPU-hours."]}}